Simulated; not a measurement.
{"formula": "SrBiMn2O6", "space_group": "I4mm", "property": "orbital make-up of the electronic states", "method": {"name": "r²SCAN+U (U = 1.7 eV on Mn), with Löwdin's projections of the states", "program": "our DFT code", "known_error": "In our tests on eleven compounds of Cr to Ni, VASP's U, which acts on other orbitals than our DFT code's, gave the d states 1 to 9 points more of the valence edge, in one made the lowest empty state another band's, and moved the d states' centre up by up to 0.4 eV and the anion's p down by up to 0.6 in the five where those were compared, while another choice of orbitals often changes a share by 10 to 60% of itself."}, "notes": ["Our DFT code projects the states on free atoms' orbitals, made orthogonal by Löwdin's method, and our own script averages over energy, so counts and shares are approximate.", "A shell's centre is the mean energy of the middle 80% of its filled states, over all its element's atoms, and its marks are the means around their 10% and 90% points. Its count includes its share of the bonds, so a formally empty shell has one too.", "What a shell has below the lowest energy that is counted, as in the 2s bands of N, O and F, is left out, so its count can be short.", "Energies are from the Fermi level, and states are counted down to −12 eV, or −17 for Bi 6s. A shell may have gaps between its marks, so its centre is a mean and needn't be a level. Weight in a distant band can pull a mark far out, and the centre too.", "The U lowers the filled states of the shell that it acts on and raises the empty ones, so these figures depend on its size.", "Densities of states are of both spins, and are converged to about 5%, except beside narrow peaks and in dips. Those at the Fermi level are averaged over about 0.1 eV, so beside a steep edge they take in its tail.", "The rest of the states lies in shells that aren't named, such as most elements' outer s, or in no orbital, as between the atoms. Most metals' empty p shells aren't projected on, so their neighbours' counts and shares take in part of that weight.", "The empty d shell of Sr is projected on for the shares, and not for the counts.", "The d shell of Sr is wide enough to take in part of the neighbours' states, so its weight at the Fermi level can be too high.", "These states are calculated without spin–orbit coupling, which would split Bi 6p.", "The remaining notes are on the crystal's structure and ground state.", "r²SCAN+U can choose the wrong magnetic order, or give one to a crystal that really has none."], "caution": "The crystal's structure or ground state is in some doubt; see the notes after the results.", "values": {"filled_shells": {"Bi 6s": {"electrons_per_atom": 1.8, "centre_eV": -9.47, "lower_mark_eV": -10.6, "upper_mark_eV": -2.8}, "Bi 6p": {"electrons_per_atom": 1.3, "centre_eV": -4.32, "lower_mark_eV": -6.4, "upper_mark_eV": -2.1}, "Mn 3d": {"electrons_per_atom": 4.8, "centre_eV": -4.39, "lower_mark_eV": -6.4, "upper_mark_eV": -1.4}, "O 2p": {"electrons_per_atom": 5.1, "centre_eV": -3.48, "lower_mark_eV": -6.1, "upper_mark_eV": -1.5}}, "states_at_the_fermi_level_per_eV_per_atom": 0.097, "mean_states_per_eV_per_atom_in_ranges_from_the_fermi_level": {"−1.5 to 0 eV": 0.26, "−0.3 to 0 eV": 0.13, "0 to 0.3 eV": 0.089, "0 to 1.5 eV": 0.086}, "shares_at_the_fermi_level_percent": {"Mn 3d": 55, "O 2p": 36, "the rest": 8}, "states_at_the_fermi_level_per_eV_per_atom_of_its_element": {"Sr 4d": 0.001, "Bi 6s": 0.001, "Bi 6p": 0.004, "Mn 3d": 0.27, "O 2p": 0.058}}, "structure": {"cell": {"a": 5.478, "c": 7.802}, "sites": [["Sr", "2a", 0, 0, 0], ["Bi", "2a", 0, 0, 0.4554], ["Mn", "4b", 0, 0.5, 0.2566], ["O", "4b", 0, 0.5, 0.0129], ["O", "8c", 0.238, 0.238, 0.2738]], "relaxed_in": "r²SCAN+U (U = 1.7 eV on Mn)", "starting_structure": "a calculated one from the Materials Project"}, "ground_state": {"method": "r²SCAN+U", "program": "our DFT code", "energy_above_hull_meV_per_atom": 18, "magnetic_order": "ferromagnetic"}, "notes_on_the_results": {"notes": ["Within 1.5 eV of the Fermi level the density of states, per eV and atom and averaged over about 0.1 eV, is highest (0.81) at the lower end of that range. Within 1.5 eV of the Fermi level it is lowest (0.070) at −0.75 eV.", "The remaining notes are on the crystal's structure and ground state.", "Another structure of this formula, one from the Materials Project in space group Cm, lies 7 meV per atom below the crystal.", "The electrons with a U may settle in several states, and this is the lowest that a search found in this cell.", "The crystal comes out as a metal with its U, which suits insulators: a U favours moments, and an order of charges or orbitals that would open a gap can be missed."]}, "run_times": {"this_property": ["Our DFT code, r²SCAN+U single point with density of states, 2 runs (10 atoms, 9×9×9 k-mesh, 17×17×17 k-mesh for the density of states, spin-polarised): 66 to 75 s each on 16 vCPUs (AMD EPYC).", "Of these, the runs added for the analysis of the shells (methods run: r²SCAN+U) used 20 vCPU-minutes.", "Of these, the runs added for the analysis of the Fermi level (methods run: r²SCAN+U) used 18 vCPU-minutes.", "A calculation may also rest on runs that weren't added for it."]}}